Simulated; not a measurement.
{"film": "amorphous In–Zn oxide (In:Zn = 1:1)", "defect": "none", "method": "Plane-wave PAW DFT in VASP 6.6.1, with the potentials In_d, Ga_d_GW, Zn, O and H, at 450 eV, in a periodic amorphous cell of about 72 metal atoms, made self-consistent at the one k-point (¼, ¼, ¼). Each run begins with a rough one in PBEsol, which in a charged cell gives a BRMIX warning, as it starts from neutral atoms. Every run is a single point at a structure that r²SCAN relaxed in our DFT code, in a cell that a learned potential had quenched. r²SCAN and LAK are meta-GGAs, and HSE06 is a screened hybrid. A shift is a core electron's binding energy, as XPS sees it, less its element's mean in the perfect cell. An initial-state shift has no hole, and is that of the depth of r²SCAN's 1s level, for the metals too. A shift with the hole comes from the cost in total energy of taking an electron from one atom's O 1s, In 3d, Ga 2p or Zn 2p shell and out of the cell, while the valence electrons relax, without spin, and the atoms and the other core electrons are held. That cost less the 1s level's depth is set against its mean over eight O, or two atoms of that metal, drawn at random from the perfect cell, and the difference is added to the initial-state shift. So a cell's drawn atoms of one element have the same mean shift in every method, and the methods' agreement on the metals is partly by construction. The crystals were relaxed in r²SCAN in VASP, and then run likewise. In, Ga and Zn count as bonded to O within 2.65, 2.35 and 2.5 Å, and to H within 2.45, 2.2 and 2.25, and H to O within 1.3.", "film's_making": "The film is modelled by 7 cubic, periodic and stoichiometric cells of 162 atoms, with no surface and no hydrogen of their own. A learned potential cooled each from a melt, at 10 K/ps from 1,900 to 700 K, at no pressure. 5 more of this film's cells were dropped for beginning to crystallise. r²SCAN relaxed the cells to zero pressure, though a cube keeps a shear stress of about 1 GPa, and aged them: it put a vacancy (neutral, and +2) or a proton at each O, or a hydride beside each metal atom, relaxed, undid that and relaxed again, and kept any form that was over 0.04 eV lower with no O–O or metal–metal bond. A wider search can still find lower ones. A sputtered or ALD film isn't made so, and its structure may differ.", "known_errors": "An initial-state shift can have the wrong sign beside a defect: in our first 450 or so defects, r²SCAN's hole added 0.4 to 1.0 eV at a hydroxyl, and took 0.3 to 1.0 eV from a metal with trapped electrons, 0.2 ± 0.1 from a hydride's metal and 0.1 ± 0.2 from an O beside a vacancy. Beside a charged defect that was alone, with no free carriers, the shifts would be roughly 0.2 eV higher for each positive charge and lower for each negative one, which can be 100% of them, and that isn't added. The few drawn atoms leave the zero of the shifts with a hole unsure by about 0.04 eV, or 8% of a shift of 0.5 eV. In five defects' cells, a cutoff of 600 eV or four k-points moved r²SCAN's shifts by at most 0.01 eV, or 2% of their mean size. Between gases, such shifts were within about 5% of those of PySCF with all electrons, though each metal had only two or three gases. No larger cell was tried, and no second code has repeated a film.", "lab_check": "Against hydroxyls' measured O 1s shifts in eight crystalline hydroxides and oxyhydroxides, r²SCAN's were 14% (0.16 eV) off on average, mostly too small, which passes our bar of 25%. LAK's and HSE06's were 12% off. In amorphous InGaZnO₄, ZnGa₂O₄ and ZnAl₂O₄, seven separations of O 1s from a metal's line, less the same in that metal's own oxide, were 92% (0.23 eV) off in r²SCAN, which misses that bar, though the sources themselves scatter by 0.1 to 0.3 eV. The shifts of metal–metal bonds in GaSe and InSe had the right sign and were 33% too small, but are too few for a test. No shift at a vacancy or a hydride was checked.", "series": "XPS shifts: perfect cells of amorphous In–Zn oxide (In:Zn = 1:1)", "cell": {"name": "cell 2", "atoms": "In36 Zn36 O90", "side_Å": 12.77, "film's_density_g/cm³": 6.32}, "atoms": [{"line": "In 3d of atom 6", "neighbours": "O at 2.01, 2.07, 2.10, 2.24 and 2.35 Å; nearest metal Zn at 2.99 Å", "initial-state_shift_in_r²SCAN_eV": 0.06, "shift_with_the_hole_eV": {"r²SCAN": 0.05, "LAK": 0.04, "HSE06": 0.07}}, {"line": "In 3d of atom 30", "neighbours": "O at 2.09, 2.14, 2.14, 2.18, 2.34 and 2.48 Å; nearest metal Zn at 2.98 Å", "initial-state_shift_in_r²SCAN_eV": -0.25, "shift_with_the_hole_eV": {"r²SCAN": -0.24, "LAK": -0.23, "HSE06": -0.26}}, {"line": "Zn 2p of atom 45", "neighbours": "O at 1.88, 1.90, 1.93 and 2.30 Å; nearest metal In at 3.01 Å", "initial-state_shift_in_r²SCAN_eV": 0.35, "shift_with_the_hole_eV": {"r²SCAN": 0.26, "LAK": 0.26, "HSE06": 0.25}}, {"line": "Zn 2p of atom 50", "neighbours": "O at 1.95, 2.00, 2.01 and 2.05 Å; nearest metal In at 3.00 Å", "initial-state_shift_in_r²SCAN_eV": 0.24, "shift_with_the_hole_eV": {"r²SCAN": 0.32, "LAK": 0.33, "HSE06": 0.33}}, {"line": "O 1s of atom 80", "neighbours_(and_how_many_O_each_metal_has)": "Zn at 1.92 Å (4 O), Zn at 1.92 Å (4 O), In at 2.24 Å (5 O), In at 2.44 Å (6 O)", "initial-state_shift_in_r²SCAN_eV": 0.12, "shift_with_the_hole_eV": {"r²SCAN": 0.17, "LAK": 0.16, "HSE06": 0.15}}, {"line": "O 1s of atom 83", "neighbours_(and_how_many_O_each_metal_has)": "In at 2.15 Å (5 O), In at 2.21 Å (6 O), In at 2.26 Å (6 O), In at 2.45 Å (5 O)", "initial-state_shift_in_r²SCAN_eV": -0.07, "shift_with_the_hole_eV": {"r²SCAN": -0.19, "LAK": -0.17, "HSE06": -0.18}}, {"line": "O 1s of atom 96", "neighbours_(and_how_many_O_each_metal_has)": "In at 2.12 Å (6 O), In at 2.13 Å (6 O), In at 2.15 Å (6 O), In at 2.57 Å (5 O)", "initial-state_shift_in_r²SCAN_eV": -0.44, "shift_with_the_hole_eV": {"r²SCAN": -0.39, "LAK": -0.39, "HSE06": -0.39}}, {"line": "O 1s of atom 102", "neighbours_(and_how_many_O_each_metal_has)": "Zn at 1.95 Å (5 O), Zn at 1.98 Å (4 O), Zn at 2.07 Å (5 O), In at 2.24 Å (6 O)", "initial-state_shift_in_r²SCAN_eV": -0.42, "shift_with_the_hole_eV": {"r²SCAN": -0.31, "LAK": -0.35, "HSE06": -0.36}}, {"line": "O 1s of atom 108", "neighbours_(and_how_many_O_each_metal_has)": "In at 2.02 Å (4 O), In at 2.04 Å (5 O), In at 2.27 Å (6 O)", "initial-state_shift_in_r²SCAN_eV": 0.08, "shift_with_the_hole_eV": {"r²SCAN": 0.14, "LAK": 0.15, "HSE06": 0.17}}, {"line": "O 1s of atom 113", "neighbours_(and_how_many_O_each_metal_has)": "In at 2.11 Å (5 O), In at 2.30 Å (6 O), In at 2.31 Å (6 O), Zn at 2.45 Å (5 O)", "initial-state_shift_in_r²SCAN_eV": -0.16, "shift_with_the_hole_eV": {"r²SCAN": -0.37, "LAK": -0.34, "HSE06": -0.38}}, {"line": "O 1s of atom 132", "neighbours_(and_how_many_O_each_metal_has)": "In at 2.01 Å (5 O), Zn at 2.08 Å (4 O), In at 2.12 Å (6 O), In at 2.38 Å (6 O)", "initial-state_shift_in_r²SCAN_eV": -0.21, "shift_with_the_hole_eV": {"r²SCAN": -0.11, "LAK": -0.13, "HSE06": -0.1}}, {"line": "O 1s of atom 152", "neighbours_(and_how_many_O_each_metal_has)": "Zn at 2.08 Å (4 O), In at 2.11 Å (5 O), In at 2.23 Å (6 O), In at 2.25 Å (5 O)", "initial-state_shift_in_r²SCAN_eV": 0.41, "shift_with_the_hole_eV": {"r²SCAN": 0.36, "LAK": 0.37, "HSE06": 0.4}}], "initial-state_shifts_of_all_its_atoms_in_r²SCAN_eV": {"In": {"atoms": 36, "standard_deviation": 0.26, "least": -0.49, "most": 0.62, "mean_by_neighbours,_where_three_or_more_have_them": {"the 17 with 5 O": 0.12, "the 17 with 6 O": -0.14}}, "Zn": {"atoms": 36, "standard_deviation": 0.23, "least": -0.51, "most": 0.43, "mean_by_neighbours,_where_three_or_more_have_them": {"the 30 with 4 O": 0.03, "the 6 with 5 O": -0.14}}, "O": {"atoms": 90, "standard_deviation": 0.25, "least": -0.52, "most": 0.64, "mean_by_neighbours,_where_three_or_more_have_them": {"the 5 with In2Zn": -0.09, "the 26 with In2Zn2": 0.07, "the 5 with In3": -0.14, "the 19 with In3Zn": -0.04, "the 9 with In4": 0.12, "the 5 with InZn2": -0.21, "the 20 with InZn3": 0.02}}}, "mean_binding_energy_of_O_1s_less_a_metal_line's,_less_the_same_in_its_crystalline_oxide_eV": {"In 3d, against In₂O₃": {"r²SCAN": -0.14, "LAK": -0.14, "HSE06": -0.16}, "Zn 2p, against ZnO": {"r²SCAN": -0.45, "LAK": -0.44, "HSE06": -0.41}}, "mean_seconds_for_one_hole_on_16_vCPUs,_with_the_last_two_starting_from_r²SCAN's_orbitals": {"the start in PBEsol": 224, "r²SCAN": 509, "LAK": 489, "HSE06": 2237}, "run_times": ["r²SCAN ground state, with core levels and field gradients, in VASP (162 atoms): 1,083 s on 16 vCPUs (AMD EPYC).", "single points with a core hole in r²SCAN, then LAK, then HSE06, in VASP, 12 runs (162 atoms): 2,554 to 4,486 s each on 16 vCPUs (AMD EPYC, Intel Xeon).", "LAK ground state, with core levels and field gradients, in VASP (162 atoms): 742 s on 16 vCPUs (AMD EPYC).", "HSE06 ground state, with core levels and field gradients, in VASP (162 atoms): 3,029 s on 16 vCPUs (AMD EPYC)."]}